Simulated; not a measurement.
{"formula": "KGdS2", "space_group": "R-3m", "property": "phonon spectrum", "method": {"name": "harmonic phonons by finite displacements in r²SCAN+rVV10", "program": "The DFT code for the forces and phonopy 4.13 for the interpolation, with our own scripts for the force constants and sums", "known_error": "In our tests of r²SCAN on magnetic insulators, mostly with a U, the highest optical frequency at Γ, without any longitudinal shift, was typically 1% from the measured one and at worst 35% (17 crystals), and the entropy, which lacks the spins' part, up to 22% too low (4)."}, "notes": ["The force constants are from frozen waves at 6 distinct wavevectors, on a superlattice that is at least 8 Å across.", "Its magnetic state has less symmetry than its space group, as has any distortion that comes with it, which can split modes, and where it makes two kinds of one named point, the softer is listed.", "The LO–TO splitting is from Born charges and ε∞ found by perturbation theory with PBEsol, on the crystal as relaxed in PBEsol, so the longitudinal modes and the highest frequency are less sure than the rest.", "The optical frequencies at Γ are without the shift of the longitudinal modes.", "On a superlattice under 10 Å across the displacements may be off by 5% or more, since it has few of the long waves on which they rest.", "The sums over the modes are given whether or not the crystal survives to each temperature, and leave out anharmonicity, thermal expansion and the spins' part.", "An instability between the calculated wavevectors could be missed, as could a weak one to a uniform strain.", "The Debye temperature is that of a Debye spectrum with the same mean frequency, and can lie far from the usual one, which rests on the sound waves.", "The dispersion's lines are in the reciprocal axes of the conventional cell, and run from Γ up to the wave that doubles the primitive cell. A point with * is interpolated, which is least sure for the lowest branches, and can make a real mode imaginary. At ζ = 0 the longitudinal modes have their shift for that direction. On a superlattice under 10 Å across, a low mode with * can be off by half or more, as one was in our test of HfVGe. The moments make some equivalent directions unlike. Each line is only one of those, and its indices don't say which.", "Wavevectors q are in the reciprocal axes of the conventional cell.", "The remaining notes are on the crystal's structure and ground state.", "The gap in r²SCAN+rVV10 is typically 20 to 30% too narrow, by our tests.", "r²SCAN+rVV10 can choose the wrong magnetic order, or give one to a crystal that really has none."], "structure": {"cell": {"a": 4.07, "c": 21.799}, "sites": [["K", "3a", 0, 0, 0], ["Gd", "3b", 0, 0, 0.5], ["S", "6c", 0, 0, 0.2353]], "relaxed_in": "r²SCAN+rVV10", "starting_structure": "a measured one from the Crystallography Open Database"}, "values": {"has_imaginary_modes": false, "highest_frequency_cm-1": 290, "optical_frequencies_at_gamma_cm-1": [104, 104, 168, 182, 182, 212, 212, 238, 271], "highest_longitudinal_frequency_at_gamma_cm-1": 290, "frequencies_at_zone_boundary_cm-1": {"q = (0, 0, 3/2)": [43, 43, 71, 97, 97, 156, 178, 178, 215, 215, 286, 287], "q = (0, 1/2, 1)": [74, 81, 107, 114, 140, 168, 202, 208, 216, 218, 239, 275], "q = (1/2, 0, 1/2)": [83, 84, 106, 139, 140, 143, 198, 212, 222, 224, 234, 275]}, "dispersion_cm-1": {"(ζ, 0, 0)": {"ζ = 0": [0, 0, 0, 104, 104, 168, 182, 212, 212, 238, 271, 288], "ζ = 3/8*": [79, 81, 104, 127, 141, 142, 200, 207, 219, 226, 238, 278], "ζ = 3/4*": [59, 69, 100, 103, 129, 156, 193, 208, 223, 236, 253, 269], "ζ = 9/8*": [51, 53, 71, 99, 108, 155, 181, 207, 214, 223, 272, 284], "ζ = 3/2": [74, 81, 107, 114, 140, 168, 202, 208, 216, 218, 239, 275]}, "(ζ, ζ, 0)": {"ζ = 0": [0, 0, 0, 104, 104, 168, 182, 212, 212, 238, 271, 288], "ζ = 1/6*": [66, 79, 107, 114, 124, 149, 197, 205, 220, 238, 243, 277], "ζ = 1/4*": [78, 100, 117, 119, 137, 145, 204, 207, 220, 234, 242, 260], "ζ = 1/3*": [77, 111, 112, 133, 138, 139, 210, 210, 218, 239, 242, 242], "ζ = 1/2": [74, 81, 107, 114, 140, 168, 202, 208, 216, 218, 239, 275]}, "(0, 0, ζ)": {"ζ = 0": [0, 0, 0, 104, 104, 182, 182, 184, 212, 212, 271, 290], "ζ = 3/8*": [15, 15, 24, 103, 103, 180, 181, 182, 213, 213, 273, 290], "ζ = 3/4*": [29, 29, 47, 101, 101, 171, 180, 180, 214, 214, 277, 290], "ζ = 9/8*": [39, 39, 64, 98, 98, 161, 178, 178, 215, 215, 283, 289], "ζ = 3/2": [43, 43, 71, 97, 97, 156, 178, 178, 215, 215, 286, 287]}}, "density_of_states": {"bin_width_cm-1": 20, "percent_of_modes": [0, 1, 2, 9, 6, 14, 9, 8, 1, 4, 19, 13, 6, 7, 1]}, "mean_frequency_cm-1": 169, "mean_frequency_by_element_cm-1": {"K": 130, "Gd": 109, "S": 217}, "debye_temperature_of_the_mean_frequency_K": 323, "widest_gap_cm-1": 0, "zero_point_energy_meV_per_atom": 31.3, "vibrational_free_energy_meV_per_atom": {"50 K": 31, "100 K": 27, "200 K": 9, "298 K": -21, "600 K": -154, "1000 K": -390}, "vibrational_entropy_J_per_K_mol_atoms": {"50 K": 3.2, "100 K": 10.9, "200 K": 24.2, "298 K": 33.2, "600 K": 50.1, "1000 K": 62.7}, "isochoric_heat_capacity_J_per_K_mol_atoms": {"50 K": 6.9, "100 K": 15.6, "200 K": 21.8, "298 K": 23.4, "600 K": 24.6, "1000 K": 24.8}, "isochoric_specific_heat_at_298_K_J_per_g_K": 0.36, "mean_on_site_force_constant_N_per_m": {"K": 41, "Gd": 136, "S": 93}, "rms_displacement_along_one_axis_at_298_K_Å": {"K": 0.118, "Gd": 0.083, "S": 0.089}, "rms_displacement_along_one_axis_at_0_K_Å": {"K": 0.059, "Gd": 0.035, "S": 0.052}, "rms_displacement_by_axis_at_298_K_Å": {"K": {"c": 0.108, "perpendicular to c": 0.122}, "Gd": {"c": 0.094, "perpendicular to c": 0.077}, "S": {"c": 0.092, "perpendicular to c": 0.088}}}, "ground_state": {"method": "r²SCAN+rVV10", "program": "dft", "energy_above_hull_meV_per_atom": 0, "magnetic_order": "antiferromagnetic"}, "notes_on_the_results": {"notes": ["The zone's boundary is listed only where a wave doubles the cell. The softest mode there has 80% of its kinetic energy on Gd and 20% on S, and moves the atoms mostly perpendicular to c. Gd moves furthest.", "The spectrum has no gap wider than 6 cm⁻¹.", "The forces are those of its calculated antiferromagnetic order at 0 K.", "The remaining notes are on the crystal's structure and ground state.", "An estimate puts this formula's other structure higher. It rests on a stored DFT result in the DFT code's r²SCAN, shifted by a fit to the scale of the DFT code's r²SCAN+rVV10. Only the shift depends on a structure that a learned potential relaxed."]}, "run_times": {"this_property": ["r²SCAN+rVV10 single point (8 atoms, 96 k-points, spin-polarised): 23 s on 4 vCPUs (AMD EPYC).", "r²SCAN+rVV10 single point, 41 runs (spin-polarised): from 8 s (8 atoms, 96 k-points) to 28 s (16 atoms, 48 k-points) on 16 vCPUs, summing to 9.8 min.", "PBEsol single point, 2 runs (8 atoms, spin-polarised): 8 s (50 k-points) and 17 s (200 k-points) on 4 vCPUs (AMD EPYC).", "PBEsol relaxation (8 atoms, 50 k-points, spin-polarised, 5 steps): 13 s on 4 vCPUs (AMD EPYC).", "PBEsol single point with band energies (8 atoms, 200 k-points, bands at 115 k-points, spin-polarised): 9 s on 16 vCPUs (AMD EPYC).", "PBEsol single point with band energies (8 atoms, 200 k-points, bands at 21 k-points, spin-polarised): 19 s on 4 vCPUs (AMD EPYC).", "PBEsol DFPT permittivity and Born charges with their ground state (8 atoms, 80 k-points, further k-points of its own for the field's response, spin-polarised): 28 s on 16 vCPUs (AMD EPYC).", "phonopy, phonon spectrum and thermal properties from given force constants (4 atoms): 3 s on 4 vCPUs (AMD EPYC).", "phonopy, phonon density of states from given force constants (4 atoms): 2 s on 4 vCPUs (AMD EPYC).", "phonopy, phonon dispersion from given force constants (4 atoms): 2 s on 4 vCPUs (AMD EPYC).", "Together these used 2.9 vCPU-hours."]}}